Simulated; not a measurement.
{"formula": "C16H18Se2", "space_group": "P-1", "property": "effective masses", "method": {"name": "r²SCAN+rVV10 without spin–orbit coupling or phonons, as the bare bands' conductivity masses, averaged over each edge's carriers at 300 K", "program": "The DFT code and BoltzTraP2 26.3.1"}, "notes": ["A carrier's mass is the harmonic mean over directions.", "The distance to the next band is the least at one k-point, among the states within 0.1 eV of the edge.", "A density-of-states mass gives the effective density of states at 300 K, and can lie under the conductivity mass where a band isn't parabolic.", "Coordinates of k are in the reciprocal axes of the conventional cell.", "The remaining notes are on the crystal's structure and ground state.", "In a crystal of molecules, the gap in r²SCAN+rVV10 was typically 35 to 45% narrower than by G₀W₀ in our tests."], "caution": "Some of these results are doubtful; see the notes after them.", "values": {"electron_mass_mₑ": 1.4, "electron_masses_by_direction_mₑ": {"at 3° from [10−1]": 0.51, "at 19° from [101]": 7.5, "at 3° from b": 19}, "electron_density_of_states_mass_mₑ": 2.6, "effective_density_of_conduction_states_at_300_K_per_cm3": 1.1e+20, "conduction_bottom_at": "zone-boundary point k = (0, 0.5, 0)", "distance_to_the_next_conduction_band_eV": 0.53, "hole_mass_mₑ": 6.9, "hole_masses_by_direction_mₑ": {"at 15° from the normal to the ab plane": 3.6, "at 20° from a": 12, "at 15° from b": 15}, "hole_density_of_states_mass_mₑ": 6.2, "effective_density_of_valence_states_at_300_K_per_cm3": 3.9e+20, "valence_top_at": "zone-boundary point k = (0, 0.5, 0.5)", "distance_to_the_next_valence_band_eV": 0.15}, "structure": {"cell": {"a": 8.173, "b": 8.717, "c": 10.582, "alpha": 83.42, "beta": 68.7, "gamma": 83.21}, "sites": [["C", "2i", 0.0261, 0.274, 0.4324], ["C", "2i", 0.0091, 0.5864, 0.6378], ["C", "2i", 0.0819, 0.772, 0.8969], ["C", "2i", 0.1225, 0.4677, 0.244], ["C", "2i", 0.1109, 0.7874, 0.44], ["C", "2i", 0.1926, 0.1951, 0.3822], ["C", "2i", 0.1827, 0.4957, 0.5899], ["C", "2i", 0.1945, 0.9037, 0.8589], ["C", "2i", 0.2154, 0.8833, 0.0936], ["C", "2i", 0.2426, 0.9744, 0.7263], ["C", "2i", 0.2555, 0.9588, 0.9525], ["C", "2i", 0.2876, 0.3876, 0.1951], ["C", "2i", 0.3231, 0.2504, 0.2648], ["C", "2i", 0.3499, 0.0968, 0.6852], ["C", "2i", 0.3582, 0.0849, 0.911], ["C", "2i", 0.4069, 0.1531, 0.7786], ["H", "2i", -0.0028, 0.7631, 1.0038], ["H", "2i", 0.0006, 0.7744, 0.8347], ["H", "2i", 0.0751, 0.8682, 0.145], ["H", "2i", 0.061, 0.8952, 0.3985], ["H", "2i", 0.0934, 0.575, 0.1905], ["H", "2i", 0.175, 0.3757, 0.6321], ["H", "2i", 0.1526, 0.7043, 0.362], ["H", "2i", 0.2213, 0.0886, 0.437], ["H", "2i", 0.194, 0.9314, 0.6554], ["H", "2i", 0.2435, 0.4984, 0.4793], ["H", "2i", 0.23, 0.8085, 0.4576], ["H", "2i", 0.256, 0.9519, 0.1554], ["H", "2i", 0.2859, 0.7679, 0.0916], ["H", "2i", 0.3879, 0.1486, 0.5814], ["H", "2i", 0.3884, 0.4324, 0.1038], ["H", "2i", 0.4008, 0.1297, 0.9845], ["H", "2i", 0.4518, 0.1871, 0.2291], ["H", "2i", 0.4876, 0.2505, 0.7487], ["Se", "2i", 0.2208, 0.5649, 0.8765], ["Se", "2i", 0.365, 0.5786, 0.6427]], "relaxed_in": "r²SCAN+rVV10", "starting_structure": "a measured one from the Crystallography Open Database"}, "ground_state": {"method": "r²SCAN+rVV10", "program": "dft", "energy_above_hull_meV_per_atom": 114, "magnetic_order": "none"}, "notes_on_the_results": {"notes": ["The remaining notes are on the crystal's structure and ground state.", "Its volume ends 8% smaller than in the measured structure from which it began. The calculation leaves out thermal and zero-point expansion."], "on_the_method": {"known_error": "We have no test on crystals of molecules or on bands as narrow as its holes', whose masses depend strongly on the functional, and whose real carriers often hop as small polarons."}}, "run_times": {"this_property": ["r²SCAN+rVV10 single point with band energies, 5 runs (72 atoms, 18 k-points): from 30 s (bands at 42 k-points) to 2.1 min (bands at 320 k-points) on 16 vCPUs (Intel Xeon), summing to 6.5 min.", "BoltzTraP2, band interpolation and Boltzmann transport (72 atoms, 5 bands, 566 irreducible k-points): 6 s on 4 vCPUs (AMD EPYC).", "Together these used 1.8 vCPU-hours."]}}